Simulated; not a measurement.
{"formula": "Cu2HgSiS4", "space_group": "Pmn2_1", "property": "point defect", "of": {"defect": "S vacancy", "site": ["S", "2a", 0, 0.3576, 0.0893]}, "method": {"name": "DD-RSH-CAM supercell at one k-point, with the atoms held where r²SCAN left them after a search in PBEsol, and corrected for its size", "program": "VASP 6.6.1, with our DFT code for the band gap and the permittivities, and pydefect 0.10.1 for the correction", "known_error": "Seven anion vacancies' levels were 0.2 eV from measured ones on average."}, "notes": ["The remaining notes are on the crystal's structure and ground state.", "r²SCAN puts Cu's and Ag's filled d levels too high, so such a compound's gap is typically 0.6 to 1.1 eV too narrow, and can close."], "caution": "Some of these results are doubtful; see the notes after them.", "structure": {"cell": {"a": 7.609, "b": 6.447, "c": 6.266}, "sites": [["Cu", "4b", 0.2489, 0.1734, 0], ["Hg", "2a", 0, 0.3478, 0.4948], ["Si", "2a", 0, 0.6813, 0.0055], ["S", "2a", 0, 0.3576, 0.0893], ["S", "2a", 0, 0.7116, 0.6647], ["S", "4b", 0.2228, 0.8407, 0.1362]], "relaxed_in": "r²SCAN", "starting_structure": "a calculated one from the Materials Project"}, "values": {"host_band_gap_eV": 2.14, "stable_charges": [0, -1, -2], "transition_levels": [{"charges": "0/-1", "above_valence_band_eV": 1.76, "below_conduction_band_eV": 0.38}, {"charges": "-1/-2", "above_valence_band_eV": 2.1, "below_conduction_band_eV": 0.04}]}, "ground_state": {"method": "r²SCAN", "program": "our DFT code", "energy_above_hull_meV_per_atom": 0, "magnetic_order": "none"}, "notes_on_the_results": {"notes": ["Charges from +2 to −4 were calculated, in a supercell of 64 atoms whose images lie 11.8 Å apart. There, at one mean-value k-point, away from Γ, VASP relaxed 22 defect structures with PBEsol, and then, with r²SCAN, the best at each charge that the defect held. A relaxation stops, often at its first step in the second functional, once it is predicted to gain under 4 meV more in the first or 8 meV in the second, and that gain is counted. One that runs out of steps may have up to 50 meV left. The size correction (after Kumagai and Oba) uses a static permittivity of 10.2 to 15.0 by axis. Of three sites it is on the one that is lowest at a charge of +2, by 0.29 and 0.35 eV in PBEsol. Its other charges were started only there, and on another site its levels may differ.", "VASP then ran DD-RSH-CAM on four of the defect's structures and on the perfect cell, with the atoms held. Those are the states that were stable in r²SCAN or might become so, and the hybrid hasn't tested any other charge. The valence-band top is the perfect cell's highest level, moved by r²SCAN's step from its k-point to the true top, and the gap of 2.1 eV is DD-RSH-CAM's by our DFT code. These values leave out spin–orbit coupling, which hardly changes the ground state's gap. DD-RSH-CAM's share of exact exchange falls from 100% at short range to 12% at long range, which is the inverse of the crystal's electronic permittivity, and is half way between at 0.4 Å. In our tests DD-RSH-CAM gives Cu₂O its measured gap, but makes those of CuCl, CuBr and CuI 0.5 to 0.8 eV too wide.", "As the Fermi level rises through the gap, the defect's charge goes from 0 to −1, then −2. (0/−1) lies 1.76 eV above the valence-band top and 0.38 eV below the conduction-band bottom. (−1/−2) lies 2.10 eV above the valence-band top and 0.04 eV below the conduction-band bottom. No positive state was found to be stable in the gap.", "Counting from the valence-band top, the study from r²SCAN's energies, in HSE06's gap of 1.6 eV, has (0/−1) at 1.53 eV. That puts (0/−1) 0.11 eV below HSE06's conduction-band bottom.", "At a charge of 0, one Hg atom nearby moves 2.3 Å, into the empty site, and then has 1 Si at 2.60 Å and 2 Cu at 2.74 Å. At a charge of −1, with one unpaired electron and 53% of the atoms' spin on one Hg and one Si, one Hg atom nearby moves 2.2 Å, into the empty site, and then has 1 Si at 2.63 Å and 2 Cu at 2.70 Å. At a charge of −2, one Hg atom nearby moves 1.5 Å towards the site, and then has 2 Cu at 2.63 to 2.73 Å and 2 S at 3.02 to 3.16 Å.", "That near the conduction-band bottom, and at so high a charge, (−1/−2) may not lie in the gap at all, given the error of the correction for the cell's size.", "At a charge of 0 and −1 it has in effect become Hg on S's site beside a vacancy of Hg. No barrier to that change was calculated, so a plain vacancy may persist, with other levels. Only the nearest neighbours are listed, so longer bonds may be left out."]}, "run_times": {"this_property": ["Our DFT code, r²SCAN DFPT permittivity and Born charges with their ground state (16 atoms, 120 k-points, 504-point k-mesh for the density and further k-points of its own for the field's response): 2.1 min on 16 vCPUs (AMD EPYC).", "Our DFT code, RPA@r²SCAN dielectric matrix at one q-point with its ground state (16 atoms, 2 k-points, 1,283 empty bands, 150 eV screening cutoff): 33 s on 16 vCPUs (AMD EPYC).", "Our DFT code, DD-RSH-CAM single point (16 atoms, 54 k-points): 2.3 min on 16 vCPUs (AMD EPYC).", "Our DFT code, DD-RSH-CAM's screened stand-in single point with band energies (16 atoms, 54 k-points, bands at 2 k-points): 2.5 min on 16 vCPUs (AMD EPYC).", "Our DFT code, r²SCAN single point (16 atoms, 36 k-points): 13 s on 4 vCPUs (AMD EPYC).", "Our DFT code, HSE06 single point with band energies (16 atoms, 54 k-points, bands at 2 k-points): 2.4 min on 16 vCPUs (AMD EPYC).", "Our DFT code, r²SCAN single point with band energies (16 atoms, 64 k-points, bands at 4 k-points): 13 s on 4 vCPUs (AMD EPYC).", "Our DFT code, r²SCAN DFPT Γ-point phonons, permittivity and Born charges with their ground state (16 atoms, 120 k-points, 504-point k-mesh for the density and further k-points of its own for the field's response): 3.1 min on 16 vCPUs (AMD EPYC).", "pydefect, finite-size charge corrections, 25 runs: 2 to 3 s each on 4 vCPUs (Intel Xeon), summing to 51 s.", "Its runs, timed or not, include those on the perfect crystal, and the semilocal search for the defect's structures."]}}